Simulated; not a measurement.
{"material": "amorphous Hf₀.₇B₀.₃O₁.₈₅ on 4H-SiC", "family": "amorphous insulators on GaN and silicon carbide", "design": {"channel": "4H-SiC", "host": "Hf", "guest": "B", "share": 0.3, "nitrogen": 0}, "what": "one cell of amorphous Hf₀.₇B₀.₃O₁.₈₅", "formula": "Hf28B12O74", "method": "Quenched from the melt with the learned potential PET-MAD, which also gave the vibrations, and relaxed with its cell in r²SCAN (our DFT code). The gap with vibrations is from one snapshot, so its difference from the gap at rest is noisy. A gap is at Γ. It passes over one filled level for every 20 anions, and up to as many empty ones that are spread over fewer than ten atoms. The optical permittivity is from r²SCAN in VASP.", "check_against_measurements": {"summary": "Barriers for holes were compared with 18 photoemission values from three groups, mostly of simple oxides on GaN. A change of insulator within one group's values was 0.63 eV off, against 1.03 eV for predicting no change, but among the metal oxides alone it was hardly better than predicting no change. Barriers for electrons failed the same check (1.6 eV off, no better than no change), and oxynitrides, the interface's own dipole and the other properties are unchecked.", "properties": {"barrier for holes": {"bar": "missed, with an error in a change of 0.63 eV, where 0.5 was allowed and predicting no change gives 1.03", "least_change_taken_as_resolved": "0.65 eV"}}, "failed": {"barrier for electrons": "an error in a change of 1.63 eV, against a bar of 0.50 and 1.60 for predicting no change"}}, "known_limit": "Against 12 measured cases on GaN and SiC, ten of this method's conduction edges were within about 0.8 eV, as often high as low. MgO's was about 3 eV too low, and that of an oxide of Al and Ti 1.5 eV too high. So a change in the barrier for electrons between insulators was no better than predicting none.", "caveats": ["By our own rule, a cell is partly crystallised if its cations' strongest Bragg peak is over half a perfect crystal's. Glassy ones have 0.15 to 0.4 of it, and some lie between.", "The hybrid's gaps of these glasses can miss those of real films by about 2 eV either way. Silica's is 9.9 eV against a measured 8.9 (Afanas'ev and Stesmans, 2000), and MgO's barriers on GaN are 2.3 eV for holes and 0.1 for electrons, against a measured 1.2 and 2.8 (Supardan and colleagues, 2019)."], "quench_ps": 14.1, "partly_crystallised": false, "density_g_cm3": 7.13, "optical_permittivity_zz": 3.531, "gap_ev": {"r2scan": 4.697, "hse06": 5.834, "dielectric_dependent_pbe0": 6.927, "dielectric_dependent_pbe0_with_vibrations": 6.512}, "cations": {"B": {"anions_around": 3.083, "median_bond_angstrom": 1.386}, "Hf": {"anions_around": 6.321, "median_bond_angstrom": 2.119}}, "largest_force_left_ev_angstrom": 0.047, "structure_from_learned_potential": {"lattice_angstrom": [[11.38, 0.0, 0.0], [0.0, 11.38, 0.0], [0.0, 0.0, 11.38]], "sites_fractional": [["O", 0.3139, 0.5505, 0.3148], ["O", 0.3039, 0.0929, 0.474], ["O", 0.1163, 0.7247, 0.5793], ["O", 0.7593, 0.3803, 0.6443], ["Hf", 0.0759, 0.7062, 0.9842], ["Hf", 0.7844, 0.4759, 0.4107], ["B", 0.281, 0.204, 0.5221], ["Hf", 0.772, 0.4933, 0.1206], ["O", 0.899, 0.3387, 0.4493], ["O", 0.4141, 0.4961, 0.5637], ["O", 0.2945, 0.7397, 0.7238], ["Hf", 0.8332, 0.9946, 0.6901], ["O", 0.9611, 0.0799, 0.3203], ["O", 0.1316, 0.865, 0.9166], ["O", 0.4861, 0.4195, 0.3086], ["Hf", 0.6021, 0.9725, 0.858], ["B", 0.4049, 0.7573, 0.7684], ["O", 0.9615, 0.2784, 0.2306], ["O", 0.8939, 0.4008, 0.0327], ["B", 0.0598, 0.0668, 0.2372], ["O", 0.15, 0.5084, 0.5063], ["Hf", 0.8569, 0.9241, 0.3545], ["O", 0.4451, 0.8668, 0.796], ["Hf", 0.5539, 0.3055, 0.1909], ["O", 0.9065, 0.6432, 0.9052], ["O", 0.7476, 0.3629, 0.8555], ["Hf", 0.0463, 0.4042, 0.132], ["O", 0.2513, 0.1995, 0.8794], ["O", 0.2597, 0.9806, 0.7816], ["O", 0.4064, 0.0001, 0.6281], ["O", 0.6259, 0.5029, 0.4744], ["O", 0.2256, 0.3771, 0.1591], ["O", 0.802, 0.9386, 0.8584], ["Hf", 0.2591, 0.5912, 0.6158], ["O", 0.4906, 0.3439, 0.775], ["O", 0.2906, 0.4266, 0.9434], ["O", 0.0187, 0.0809, 0.9172], ["O", 0.9532, 0.5545, 0.199], ["O", 0.8455, 0.1695, 0.0472], ["Hf", 0.6179, 0.9726, 0.2153], ["Hf", 0.5945, 0.2886, 0.9103], ["Hf", 0.6147, 0.0836, 0.5173], ["O", 0.8096, 0.9938, 0.1788], ["Hf", 0.7606, 0.7598, 0.9561], ["O", 0.7284, 0.0567, 0.3657], ["O", 0.5108, 0.0263, 0.368], ["O", 0.0454, 0.0103, 0.1355], ["O", 0.0841, 0.7168, 0.1624], ["Hf", 0.8146, 0.1765, 0.2249], ["O", 0.9845, 0.8968, 0.6773], ["Hf", 0.0564, 0.2484, 0.3873], ["Hf", 0.1849, 0.0351, 0.9396], ["Hf", 0.9354, 0.7447, 0.5524], ["O", 0.6317, 0.5475, 0.7234], ["O", 0.732, 0.5942, 0.2762], ["O", 0.3868, 0.2294, 0.2351], ["O", 0.6357, 0.1512, 0.1814], ["Hf", 0.311, 0.3315, 0.7774], ["B", 0.0373, 0.6372, 0.2324], ["O", 0.6597, 0.7409, 0.8119], ["Hf", 0.3499, 0.0444, 0.2633], ["Hf", 0.1892, 0.7964, 0.4182], ["O", 0.6521, 0.1318, 0.9053], ["B", 0.6734, 0.7017, 0.2929], ["O", 0.7042, 0.6291, 0.0471], ["O", 0.2361, 0.2827, 0.4406], ["O", 0.2511, 0.6437, 0.9575], ["Hf", 0.8993, 0.99, 0.0197], ["O", 0.0077, 0.8396, 0.3984], ["O", 0.9289, 0.3707, 0.7611], ["O", 0.0857, 0.2779, 0.01], ["Hf", 0.1458, 0.8443, 0.7264], ["B", 0.1144, 0.5207, 0.3967], ["O", 0.9153, 0.8184, 0.032], ["O", 0.0448, 0.187, 0.5475], ["B", 0.3872, 0.9854, 0.7582], ["O", 0.0696, 0.6868, 0.7955], ["O", 0.65, 0.9917, 0.679], ["O", 0.2617, 0.9031, 0.3102], ["O", 0.6386, 0.392, 0.0585], ["Hf", 0.3084, 0.3799, 0.3103], ["B", 0.3121, 0.9999, 0.5556], ["Hf", 0.2876, 0.26, 0.0458], ["B", 0.2241, 0.529, 0.9651], ["B", 0.8076, 0.387, 0.7567], ["Hf", 0.5708, 0.4143, 0.6197], ["O", 0.6533, 0.895, 0.0232], ["O", 0.5582, 0.701, 0.3206], ["O", 0.816, 0.8804, 0.5225], ["O", 0.7906, 0.1239, 0.5631], ["B", 0.9506, 0.6584, 0.7942], ["O", 0.8856, 0.6605, 0.6968], ["O", 0.0899, 0.6299, 0.3462], ["Hf", 0.4569, 0.5857, 0.4047], ["O", 0.4594, 0.9676, 0.1559], ["O", 0.2245, 0.4672, 0.7271], ["O", 0.5717, 0.2456, 0.5443], ["O", 0.1055, 0.5183, 0.0031], ["O", 0.3001, 0.2333, 0.6328], ["B", 0.5932, 0.6488, 0.7693], ["O", 0.1024, 0.4217, 0.3267], ["O", 0.4711, 0.6591, 0.7705], ["O", 0.8753, 0.6085, 0.4638], ["O", 0.3329, 0.6999, 0.4781], ["Hf", 0.8998, 0.2517, 0.6119], ["O", 0.4522, 0.0639, 0.8266], ["O", 0.2719, 0.0851, 0.083], ["Hf", 0.9363, 0.2548, 0.9189], ["O", 0.1539, 0.1281, 0.2802], ["O", 0.8858, 0.1512, 0.7627], ["O", 0.7275, 0.8118, 0.2829], ["O", 0.2237, 0.9181, 0.5568], ["O", 0.7344, 0.3559, 0.2599], ["O", 0.4624, 0.2738, 0.0301]]}, "structure_after_r2scan": {"lattice_angstrom": [[11.398, 0.148, -0.185], [0.148, 11.212, -0.126], [-0.185, -0.126, 11.509]], "sites_fractional": [["O", 0.3115, 0.5522, 0.3205], ["O", 0.3054, 0.0872, 0.4758], ["O", 0.1159, 0.7231, 0.5789], ["O", 0.7606, 0.3769, 0.6454], ["Hf", 0.0725, 0.7061, 0.9837], ["Hf", 0.7794, 0.474, 0.4112], ["B", 0.2856, 0.2018, 0.5218], ["Hf", 0.7716, 0.4965, 0.1233], ["O", 0.8974, 0.3349, 0.4495], ["O", 0.4166, 0.4947, 0.5604], ["O", 0.2923, 0.7365, 0.7276], ["Hf", 0.8319, 0.9948, 0.6919], ["O", 0.9657, 0.0816, 0.3194], ["O", 0.1278, 0.8642, 0.9173], ["O", 0.4875, 0.4219, 0.3073], ["Hf", 0.6012, 0.9707, 0.8496], ["B", 0.4028, 0.7541, 0.7732], ["O", 0.9626, 0.2812, 0.23], ["O", 0.8922, 0.4037, 0.0342], ["B", 0.0619, 0.0659, 0.2374], ["O", 0.1487, 0.5058, 0.5047], ["Hf", 0.8569, 0.9282, 0.3522], ["O", 0.4422, 0.8647, 0.8013], ["Hf", 0.5532, 0.3084, 0.1857], ["O", 0.9047, 0.6439, 0.8955], ["O", 0.7498, 0.3563, 0.8535], ["Hf", 0.047, 0.4049, 0.1333], ["O", 0.2464, 0.1967, 0.8812], ["O", 0.2549, 0.978, 0.7879], ["O", 0.3957, 0.9936, 0.6371], ["O", 0.6264, 0.5056, 0.4809], ["O", 0.2284, 0.3819, 0.1594], ["O", 0.8029, 0.9362, 0.8567], ["Hf", 0.2606, 0.5872, 0.6146], ["O", 0.4932, 0.3445, 0.7734], ["O", 0.2866, 0.4226, 0.9438], ["O", 0.0115, 0.0791, 0.9207], ["O", 0.9511, 0.5606, 0.1978], ["O", 0.8431, 0.1717, 0.0483], ["Hf", 0.6193, 0.9728, 0.2046], ["Hf", 0.5968, 0.2912, 0.9106], ["Hf", 0.6249, 0.0836, 0.5088], ["O", 0.813, 0.9929, 0.1785], ["Hf", 0.7623, 0.7585, 0.9527], ["O", 0.7341, 0.068, 0.3611], ["O", 0.5166, 0.0282, 0.3632], ["O", 0.0458, 0.0089, 0.1355], ["O", 0.0859, 0.7166, 0.1629], ["Hf", 0.8167, 0.1803, 0.2245], ["O", 0.9815, 0.8966, 0.6748], ["Hf", 0.0597, 0.2495, 0.3891], ["Hf", 0.1803, 0.0356, 0.9427], ["Hf", 0.9353, 0.7447, 0.5471], ["O", 0.6377, 0.547, 0.7294], ["O", 0.7254, 0.5953, 0.2775], ["O", 0.3906, 0.228, 0.2301], ["O", 0.6362, 0.1521, 0.1751], ["Hf", 0.3151, 0.3234, 0.7812], ["B", 0.037, 0.6414, 0.2322], ["O", 0.6546, 0.7485, 0.8096], ["Hf", 0.3523, 0.0391, 0.2638], ["Hf", 0.189, 0.799, 0.4204], ["O", 0.6538, 0.1313, 0.8995], ["B", 0.6685, 0.7063, 0.2975], ["O", 0.7065, 0.6317, 0.0436], ["O", 0.2437, 0.2822, 0.4396], ["O", 0.2478, 0.6418, 0.9603], ["Hf", 0.8966, 0.9908, 0.0206], ["O", 0.0071, 0.8424, 0.3992], ["O", 0.9302, 0.3718, 0.7656], ["O", 0.0846, 0.2748, 0.0144], ["Hf", 0.1427, 0.8428, 0.7288], ["B", 0.1138, 0.5216, 0.3954], ["O", 0.9146, 0.8157, 0.0334], ["O", 0.0541, 0.1918, 0.5483], ["B", 0.3805, 0.9841, 0.7628], ["O", 0.0676, 0.6853, 0.7941], ["O", 0.6495, 0.9947, 0.673], ["O", 0.2672, 0.899, 0.3156], ["O", 0.6389, 0.3947, 0.0589], ["Hf", 0.3116, 0.379, 0.3112], ["B", 0.3054, 0.9972, 0.5601], ["Hf", 0.2888, 0.2596, 0.0471], ["B", 0.2205, 0.5266, 0.9669], ["B", 0.8087, 0.3847, 0.758], ["Hf", 0.572, 0.414, 0.6218], ["O", 0.6567, 0.9012, 0.0193], ["O", 0.5573, 0.7078, 0.3335], ["O", 0.8119, 0.881, 0.5145], ["O", 0.7985, 0.1218, 0.562], ["B", 0.9492, 0.6599, 0.7872], ["O", 0.8837, 0.6664, 0.6892], ["O", 0.0896, 0.6325, 0.3466], ["Hf", 0.4572, 0.5894, 0.4088], ["O", 0.4575, 0.9575, 0.1555], ["O", 0.2344, 0.4636, 0.7245], ["O", 0.5746, 0.2461, 0.5399], ["O", 0.1031, 0.5177, 0.0044], ["O", 0.3038, 0.2313, 0.6327], ["B", 0.5929, 0.6496, 0.7719], ["O", 0.1031, 0.4213, 0.3244], ["O", 0.4709, 0.6539, 0.7756], ["O", 0.8771, 0.6049, 0.4589], ["O", 0.3331, 0.702, 0.4858], ["Hf", 0.9063, 0.2514, 0.6122], ["O", 0.4486, 0.0658, 0.8283], ["O", 0.2713, 0.0835, 0.0844], ["Hf", 0.9324, 0.2545, 0.9211], ["O", 0.157, 0.1262, 0.2814], ["O", 0.8883, 0.1518, 0.7605], ["O", 0.7222, 0.8153, 0.2799], ["O", 0.2131, 0.9215, 0.5588], ["O", 0.7337, 0.3566, 0.26], ["O", 0.4624, 0.2758, 0.025]]}, "run_times": ["r²SCAN and HSE06 on the channel's crystal in our DFT code (8 atoms): 8 s on 16 vCPUs (Intel Xeon).", "melt, quench and vibrations of the glass with PET-MAD, 6 runs (114 atoms): 2,538 to 2,713 s each on 4 vCPUs (AMD EPYC).", "r²SCAN relaxation of the glass in our DFT code, 6 runs (114 atoms): 170 to 969 s each on 16 vCPUs (AMD EPYC, Intel Xeon).", "levels of the glass in our DFT code, once with HSE06 and twice with dielectric-dependent PBE0, 6 runs (114 atoms): 505 to 909 s each on 16 vCPUs (AMD EPYC, Intel Xeon).", "melt and quench of the insulator on the channel with PET-MAD, 10 runs (277 atoms): 1,124 to 2,209 s each on 16 vCPUs (AMD EPYC, Intel Xeon).", "r²SCAN relaxation of the stack in our DFT code, 10 runs (373 atoms): 252 to 742 s each on 16 vCPUs (Intel Xeon)."]}